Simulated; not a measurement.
{"molecule": "WBr2", "what": "How tungsten dibromide ionises, takes up an electron and breaks into ions, in the gas", "formula": "Br2W", "about": "Each species is calculated as one molecule in vacuum, in its lowest form found. Molecules are chosen to fill series, and some have never been made.", "series": ["The ions of MBr2, in the gas", "The ions of WX2, in the gas", "The ions of WOₙBr2, in the gas", "The ions of WClₙBr2, in the gas", "The ions of WCl₂₋ₙBrₙ, in the gas", "The ions of WBrₙ, in the gas", "Ions by the loss of Br from MBr2, in the gas", "Ions by the loss of X from WX2, in the gas", "Ions by the loss of Br from WOₙBr2, in the gas", "Ions by the loss of Br from WClₙBr2, in the gas", "Ions by the loss of Br from WBrₙ, in the gas"], "method": {"program": "PySCF 2.15.1, with density fitting. Our own code converges most of its orbitals, by direct minimisation, moves the atoms, and does some of its sums in a faster order.", "structures": "Relaxed in ωB97X-D3(BJ) and def2-TZVP (def2-SVP on C and H past 12 atoms), with core potentials beyond Kr, and with diffuse s and p functions for an anion. Differences of its forces gave the harmonic vibrations. Hirshfeld's charges and spins rest on spherical, spin-restricted Hartree–Fock atoms in their ground configurations, with fractional fillings.", "search": "A neutral's shapes, conformers and spins were searched with the learned potential OrbMol-v2, and then with DFT. Each ion was relaxed in its likely spins, first in def2-SVP, from the neutral's structure, from forms that the potential proposed and, with up to 8 atoms, from stretched and bent ones. It's the lowest form that any start reached, even if its bonds changed. Other isomers weren't searched for, and may lie lower.", "energies": "Differences of single points on those structures, with all electrons and scalar relativity (X2C), in x2c-TZVPPall with diffuse s, p and d functions (on H, x2c-TZVPall with a diffuse s). Each electronic state is the lowest found in ωB97X-D3(BJ), and the other methods start from it. Open shells are unrestricted, and so is a singlet where that was found to lower it. The main method is ωB97M-V, whose VV10 term is added after convergence, and B2GP-PLYP is a double hybrid. Each species has the spin that is lowest in ωB97M-V, unless all three other functionals put another lower. PBE0, and r²SCAN more so, tend to spread a hole or an extra electron too widely, which makes such ions too stable. An anion counts only if it holds its electron, in ωB97M-V and at its own structure, since the energy of one that doesn't depends on the basis.", "CCSD(T)": "On BHandHLYP's determinant of the same state, in x2c-QZVPPall with diffuse s to f functions (on H, x2c-TZVPPall with diffuse s and p). The empty orbitals are cut to the natural ones with fillings over about 10⁻⁴, and MP2 adds the rest. The valence is correlated, with the outer core of groups 1 to 12 and the filled d shell of groups 13 and 14. It isn't extrapolated to a complete basis.", "shared_terms": "Every method's value includes the same spin–orbit shift, from two-component X2C with Boettger's screening, in a split-valence basis, with 30% exact and 70% non-collinear Slater exchange, whose spin part is scaled where a transition metal's spin would otherwise change. In tests that scaling itself lowered a state by up to 0.14 eV (2% of an ionisation energy), and which states had it isn't recorded. The shift can also miss much of a degenerate level's lowering, which matters most in small radicals of heavy metals. Adiabatic values and thresholds are for 0 K, with the same unscaled zero-point energies. Vertical ones have none. An affinity is positive where the anion lies below the neutral.", "neutrals_whose_search_was_refined_in_PBE0-D3(BJ)_in_dft": ["WBr2", "WBr"]}, "checks_against_measurements": ["On 24 measured vertical ionisation energies of transition metals' compounds (d⁰ and d¹⁰ halides and oxides, metallocenes and two carbonyls), ωB97M-V is off by a mean of 0.22 eV (2.3%), which passes the limit of 5% that was set beforehand, as do its trends. It had no case like this one, so this counts as unchecked.", "On 23 measured adiabatic ionisation energies of transition metals' compounds (small oxides, carbonyls, Cp compounds and three monofluorides), ωB97M-V is off by a mean of 0.22 eV (2.9%), which passes the limit of 5% that was set beforehand, as do its trends. It had no case like this one, so this counts as unchecked.", "On 36 measured adiabatic electron affinities of transition metals' compounds (mostly oxides and carbonyls, with only two halides), ωB97M-V is off by a mean of 0.20 eV (9.8%), which passes the limit of 12% that was set beforehand, as do its trends. It had no case like this one, so this counts as unchecked.", "On 14 measured vertical detachment energies (two thirds of them of metal halides' closed-shell anions), ωB97M-V is off by a mean of 0.13 eV (2.7%), but that is too few to judge. It gave no value for 1 more. Its mean signed error is -2.0%, and its largest is 0.22 eV. Its differences between related molecules are 17% off, and 5 of the 5 that are clearly not zero have the right sign. The other methods' mean errors are PBE0-D3(BJ) 11.1% on 14, r²SCAN-D4 15.0% on 14, B2GP-PLYP-D3(BJ) 5.4% on 14, CCSD(T) 1.2% on 14.", "On 16 measured thresholds of dissociative ionisation (of halomethanes, three hydrides and three carbonyls), ωB97M-V is off by a mean of 0.25 eV (2.1%), which passes the limit of 3% that was set beforehand, as do its trends. It had no case like this one, so this counts as unchecked.", "Vertical affinities and the other thresholds have no check of their own."], "check_of_the_search": "120 of these molecules, of up to 25 atoms, were drawn at random and calculated again from other starts, with twice the search. Of 63 main-group ones, 59 kept their ionisation energies and adiabatic affinity within 0.05 eV (about 0.5% of an ionisation energy), and in 1 a value changed by over 0.2 eV or only one search found the ion. Of 57 with a transition metal, 54 kept their ionisation energies and adiabatic affinity within 0.05 eV (about 0.5% of an ionisation energy), and in none a value changed by over 0.2 eV or only one search found the ion.", "check_in_a_second_code": "Psi4 1.11 repeated ωB97M-V's single points for 56 small molecules drawn at random, from its own first guess and with no search for the electronic state. Of 99 adiabatic ionisation energies and affinities, 88 agree within 0.02 eV (about 0.2% of an ionisation energy, or 1% of an affinity), and 9 differ by over 0.1 eV. In 8 of those Psi4's total energies are the higher, as they would be if it stopped in a higher state. The median difference is 0.3 meV. ", "doubts": ["Some of these results are doubtful; see the notes after them."], "ionisation": {"vertical_ionisation_energy": {"eV": {"ωB97M-V": 8.17, "PBE0-D3(BJ)": 8.08, "r²SCAN-D4": 7.95, "B2GP-PLYP-D3(BJ)": 7.95, "CCSD(T)": 8.01}, "agreement": "They agree on its sign, and span 0.22 eV (3% of ωB97M-V's).", "of_which_eV": {"spin–orbit": -0.01}}, "adiabatic_ionisation_energy": {"eV": {"ωB97M-V": 7.94, "PBE0-D3(BJ)": 7.86, "r²SCAN-D4": 7.76, "B2GP-PLYP-D3(BJ)": 7.75, "CCSD(T)": 7.84}, "agreement": "They agree on its sign, and span 0.19 eV (2% of ωB97M-V's).", "of_which_eV": {"zero-point": 0.01, "spin–orbit": -0.02}}, "the_ion's_relaxation_from_the_neutral's_structure_in_ωB97M-V_eV": -0.23, "the_orbital_that_is_emptied_in_ωB97M-V": {"percent_on": {"W 5d": 67, "Br 4p": 31}, "rms_radius_Å": 1.8, "without_that_electron_it_is_a": "quartet"}}, "attachment": {"vertical_electron_affinity": {"eV": {"ωB97M-V": 1.97, "PBE0-D3(BJ)": 1.64, "r²SCAN-D4": 1.52, "B2GP-PLYP-D3(BJ)": 1.84, "CCSD(T)": 1.89}, "agreement": "They agree on its sign, and span 0.45 eV (23% of ωB97M-V's).", "of_which_eV": {"spin–orbit": 0.22}}, "adiabatic_electron_affinity": {"eV": {"ωB97M-V": 2.0, "PBE0-D3(BJ)": 2.05, "r²SCAN-D4": 2.0, "B2GP-PLYP-D3(BJ)": 1.96, "CCSD(T)": 2.09}, "agreement": "They agree on its sign, and span 0.13 eV (6% of ωB97M-V's).", "of_which_eV": {"zero-point": 0.01, "spin–orbit": -0.08}}, "anion's_vertical_detachment_energy": {"eV": {"ωB97M-V": 2.22, "PBE0-D3(BJ)": 2.27, "r²SCAN-D4": 2.21, "B2GP-PLYP-D3(BJ)": 2.17, "CCSD(T)": 2.24}, "agreement": "They agree on its sign, and span 0.10 eV (5% of ωB97M-V's).", "of_which_eV": {"spin–orbit": -0.15}}, "the_ion's_relaxation_from_the_neutral's_structure_in_ωB97M-V_eV": -0.33, "the_extra_electron's_orbital_in_the_relaxed_anion_in_ωB97M-V": {"percent_on": {"W 5d": 78, "Br 4p": 20}, "rms_radius_Å": 1.7, "without_that_electron_it_is_a": "quintet"}}, "breaking": {"a_threshold_is": "The least energy that an electron has to bring, for two parts at rest in their lowest forms. An ion can appear later than that, since no barrier or rate of breaking is calculated, and attachment happens only at the molecule's resonances, which aren't calculated either. A negative threshold means that the step gives out energy. To break a bond into neutrals or an ion pair, an electron usually has to excite the molecule first, which can take several eV more than the energy given. Only the breaks that are listed were calculated, and another, such as one within a ligand or the loss of H2 or HX, may need less.", "breaks": [{"parts": [{"species": "WBr", "name": "tungsten monobromide", "spins": {"WBr": "sextet", "WBr⁺": "quintet", "WBr⁻": "quintet"}, "in_ωB97M-V_eV": {"adiabatic ionisation energy": 7.81, "adiabatic electron affinity": 1.74}}, {"species": "Br", "name": "bromine atom", "spins": {"Br": "doublet", "Br⁺": "triplet", "Br⁻": "singlet"}, "in_ωB97M-V_eV": {"adiabatic ionisation energy": 11.71, "adiabatic electron affinity": 3.23}}], "thresholds": [{"bond dissociation energy at 0 K": "WBr2 → WBr + Br", "eV": {"ωB97M-V": 3.85, "PBE0-D3(BJ)": 3.88, "r²SCAN-D4": 3.95, "B2GP-PLYP-D3(BJ)": 4.0, "CCSD(T)": 3.86}, "agreement": "They agree on its sign, and span 0.15 eV (4% of ωB97M-V's).", "of_which_eV": {"zero-point": -0.02, "spin–orbit": -0.09}}, {"dissociative ionisation": "e⁻ + WBr2 → WBr⁺ + Br + 2 e⁻", "eV": {"ωB97M-V": 11.65, "PBE0-D3(BJ)": 11.73, "r²SCAN-D4": 11.8, "B2GP-PLYP-D3(BJ)": 11.72, "CCSD(T)": 11.65}, "agreement": "They agree on its sign, and span 0.15 eV (1% of ωB97M-V's).", "of_which_eV": {"zero-point": -0.02, "spin–orbit": -0.24}, "dissociation_energy_of_WBr2⁺_into_these_in_ωB97M-V_eV": 3.71}, {"dissociative ionisation": "e⁻ + WBr2 → WBr + Br⁺ + 2 e⁻", "eV": {"ωB97M-V": 15.56, "PBE0-D3(BJ)": 15.63, "r²SCAN-D4": 15.76, "B2GP-PLYP-D3(BJ)": 15.68, "CCSD(T)": 15.54}, "agreement": "They agree on its sign, and span 0.22 eV (1% of ωB97M-V's).", "of_which_eV": {"zero-point": -0.02, "spin–orbit": -0.14}, "dissociation_energy_of_WBr2⁺_into_these_in_ωB97M-V_eV": 7.62}, {"dissociative attachment": "e⁻ + WBr2 → WBr⁻ + Br", "eV": {"ωB97M-V": 2.11, "PBE0-D3(BJ)": 2.48, "r²SCAN-D4": 2.61, "B2GP-PLYP-D3(BJ)": 2.41, "CCSD(T)": 2.13}, "agreement": "They agree on its sign, and span 0.50 eV (24% of ωB97M-V's).", "of_which_eV": {"zero-point": -0.02, "spin–orbit": -0.35}, "dissociation_energy_of_WBr2⁻_into_these_in_ωB97M-V_eV": 4.11}, {"dissociative attachment": "e⁻ + WBr2 → WBr + Br⁻", "eV": {"ωB97M-V": 0.62, "PBE0-D3(BJ)": 0.62, "r²SCAN-D4": 0.62, "B2GP-PLYP-D3(BJ)": 0.77, "CCSD(T)": 0.6}, "agreement": "They agree on its sign, and span 0.17 eV (27% of ωB97M-V's).", "of_which_eV": {"zero-point": -0.02, "spin–orbit": 0.06}, "dissociation_energy_of_WBr2⁻_into_these_in_ωB97M-V_eV": 2.62}, {"ion pair": "e⁻ + WBr2 → WBr⁺ + Br⁻ + e⁻", "eV": {"ωB97M-V": 8.42, "PBE0-D3(BJ)": 8.46, "r²SCAN-D4": 8.47, "B2GP-PLYP-D3(BJ)": 8.49, "CCSD(T)": 8.39}, "agreement": "They agree on its sign, and span 0.10 eV (1% of ωB97M-V's).", "of_which_eV": {"zero-point": -0.02, "spin–orbit": -0.08}}]}], "notes": ["In ωB97M-V the lowest dissociative ionisation here is e⁻ + WBr2 → WBr⁺ + Br + 2 e⁻, at 11.65 eV. It's the lowest in the other methods too.", "In ωB97M-V the lowest dissociative attachment here is e⁻ + WBr2 → WBr + Br⁻, at 0.62 eV. It's the lowest in the other methods too."]}, "structures": [{"species": "WBr2", "spin": "quintet", "⟨S²⟩_in_ωB97M-V": 6.01, "spins_relaxed": ["singlet", "triplet", "quintet"], "electronic_energies_of_other_low_spins_over_this_one_eV": {"triplet": {"ωB97M-V": 0.17, "PBE0-D3(BJ)": 0.57, "r²SCAN-D4": 0.72, "B2GP-PLYP-D3(BJ)": 0.26}}, "in_ωB97X-D3(BJ)": {"parts": [{"part": "W", "count": 1, "Hirshfeld_charge_e": 0.33, "Hirshfeld_spin": 3.74}, {"part": "Br", "count": 2, "distances_Å": {"W–Br": 2.407}, "Hirshfeld_charge_e": -0.16, "Hirshfeld_spin": 0.13}], "angles_degrees": {"Br–W–Br": [141]}, "zero_point_energy_eV": 0.036, "harmonic_wavenumbers_cm⁻¹": "41 253 293", "atoms_Å": "W 0.000 0.000 0.000; Br 1.837 1.458 -0.540; Br -2.327 -0.336 -0.513"}}, {"species": "WBr2⁺", "spin": "quartet", "⟨S²⟩_in_ωB97M-V": 3.78, "spins_relaxed": ["doublet", "quartet", "sextet"], "starts_relaxed": {"by the learned potential": 54, "by DFT": 16}, "in_ωB97X-D3(BJ)": {"parts": [{"part": "W", "count": 1, "Hirshfeld_charge_e": 0.71, "Hirshfeld_spin": 2.97}, {"part": "Br", "count": 2, "distances_Å": {"W–Br": 2.309}, "Hirshfeld_charge_e": 0.15, "Hirshfeld_spin": 0.01}], "angles_degrees": {"Br–W–Br": [145]}, "zero_point_energy_eV": 0.043, "harmonic_wavenumbers_cm⁻¹": "46 300 353", "atoms_Å": "W 0.000 0.000 0.000; Br 1.812 1.338 -0.505; Br -2.204 -0.458 -0.513"}}, {"species": "WBr2⁻", "spin": "sextet", "⟨S²⟩_in_ωB97M-V": 8.76, "spins_relaxed": ["doublet", "quartet", "sextet"], "electronic_energies_of_other_low_spins_over_this_one_eV": {"quartet": {"ωB97M-V": 0.1, "PBE0-D3(BJ)": 0.53, "r²SCAN-D4": 0.62, "B2GP-PLYP-D3(BJ)": 0.19}}, "starts_relaxed": {"by the learned potential": 54, "by DFT": 21}, "in_ωB97X-D3(BJ)": {"parts": [{"part": "W", "count": 1, "Hirshfeld_charge_e": -0.11, "Hirshfeld_spin": 4.64}, {"part": "Br", "count": 2, "distances_Å": {"W–Br": 2.55}, "Hirshfeld_charge_e": -0.45, "Hirshfeld_spin": 0.18}], "angles_degrees": {"Br–W–Br": [180]}, "zero_point_energy_eV": 0.03, "harmonic_wavenumbers_cm⁻¹": "39 40 187 226", "atoms_Å": "W 0.000 0.000 0.000; Br 2.384 0.904 0.049; Br -2.383 -0.905 -0.044"}}], "notes_on_the_results": {"doubts": ["The spin–orbit shift, which is only rough for a transition metal's ions, is 0.35 eV for e⁻ + WBr2 → WBr⁻ + Br.", "The quartet of WBr2⁻ lies too close to its sextet to be sure of its spin.", "The methods disagree on the spin of WBr⁻: the septet is lower in r²SCAN-D4, by up to 0.07 eV. The relaxed WBr⁻ is taken as the quintet in every method."]}, "run_times": ["ωB97X-D3(BJ) relaxations of a neutral species, with its vibrations, and its single points in four functionals and with spin–orbit coupling, and its ions at that structure, its Hartree–Fock orbitals and its dipole in small fields, in PySCF, 3 runs (1 to 3 atoms): 18 to 1,425 s each on 4 vCPUs (AMD EPYC).", "CCSD(T) in a quadruple-zeta basis, in PySCF, 9 runs (2 to 3 atoms): 83 to 436 s each on 8 vCPUs (AMD EPYC).", "search over the ions' shapes, conformers and spins, with the learned potential OrbMol-v2 (3 atoms): 25 s on 4 vCPUs (AMD EPYC).", "ωB97X-D3(BJ) relaxations of a cation, with its vibrations, and its single points in four functionals and with spin–orbit coupling, in PySCF, 3 runs (1 to 3 atoms): 17 to 691 s each on 4 vCPUs (AMD EPYC, Intel Xeon).", "ωB97X-D3(BJ) relaxations of an anion, with its vibrations, and its single points in four functionals and with spin–orbit coupling, in PySCF, 3 runs (1 to 3 atoms): 22 to 1,070 s each on 4 vCPUs (AMD EPYC, Intel Xeon).", "CCSD(T) in a quadruple-zeta basis, in PySCF, 3 runs (1 atoms): 13 to 16 s each on 4 vCPUs (AMD EPYC)."]}